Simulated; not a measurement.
{"formula": "Nb4VO12", "space_group": "P1", "property": "piezoelectric response", "method": {"name": "r²SCAN+U (U = 1 eV on V), from the Berry phases and stresses of strained cells, the Born charges and the vibrations at Γ, at 0 K, with those charges from Berry phases, and with the electronic permittivity in HSE06, in its magnetic order", "program": "dft", "known_error": "In our tests of r²SCAN on three crystals like wurtzite, d₃₃ was 2 to 20% from the measured one, and a soft crystal's coefficients, or those whose electrons' and atoms' parts largely cancel, can be much further off; none of those tests was on a magnet."}, "notes": ["Perturbation theory here doesn't take r²SCAN with spin, so the electronic permittivity, on which k² and g rest in part, is HSE06's. In our tests HSE06's electronic permittivity was 5% below the measured one in MnO, and 7 to 25% below PBEsol+U's in four oxides.", "The coefficients are the independent ones of one domain, in Voigt's notation, with x along a and y in the plane of a and b. e is for a held strain, and d for a free crystal. Both change sign in the inverted crystal.", "The remaining notes are on the crystal's structure and ground state.", "r²SCAN+U can choose the wrong magnetic order, or give one to a crystal that really has none.", "A U can give moments to a compound with one d electron that really has none, as it does the metal SrVO₃, and VO₂, whose ions really pair."], "caution": "The crystal's structure or ground state is in some doubt; see the notes after the results.", "structure": {"cell": {"a": 5.077, "b": 5.553, "c": 7.65, "alpha": 84.78, "beta": 89.57, "gamma": 89.77}, "sites": [["Nb", "1a", 0, 0, 0], ["Nb", "1a", 0.0281, 0.0197, 0.4678], ["Nb", "1a", 0.4912, 0.4861, -0.0023], ["Nb", "1a", 0.527, 0.4879, 0.4773], ["V", "1a", 0.5348, 0.8896, 0.6993], ["O", "1a", 0.1333, 0.0171, 0.2374], ["O", "1a", 0.199, 0.332, 0.9365], ["O", "1a", 0.2557, 0.7513, 0.5562], ["O", "1a", 0.3251, 0.8538, 0.9037], ["O", "1a", 0.3516, 0.195, 0.5736], ["O", "1a", 0.4026, 0.5247, 0.2507], ["O", "1a", 0.6138, 0.5598, 0.7466], ["O", "1a", 0.7076, 0.2201, 0.0409], ["O", "1a", 0.7238, 0.8267, 0.4611], ["O", "1a", 0.8135, 0.7272, 0.0452], ["O", "1a", 0.8427, 0.0223, 0.7367], ["O", "1a", 0.8497, 0.338, 0.4424]], "relaxed_in": "r²SCAN+U (U = 1 eV on V)", "starting_structure": "a calculated one from the Materials Project"}, "values": {"largest_longitudinal_e_C_per_m2": 3.65, "largest_longitudinal_d_pC_per_N": 25.8, "largest_shear_d_pC_per_N": 45.1, "size_of_hydrostatic_d_pC_per_N": 14.5, "largest_longitudinal_g_mV_m_per_N": 64.8, "largest_thickness_coupling_k2_percent": 20.3, "largest_shear_thickness_coupling_k2_percent": 23.5, "largest_clamped_film_e31f_C_per_m2": 2.13, "largest_harvesting_figure_GPa": 14.1, "e_C_per_m2": {"e11": 0.4, "e12": 0.03, "e13": 1.15, "e14": -0.02, "e15": 0.16, "e16": -2.85, "e21": -1.54, "e22": -2.63, "e23": 0.53, "e24": -0.05, "e25": 0.16, "e26": -0.04, "e31": 0.44, "e32": 0.55, "e33": -1.57, "e34": -0.98, "e35": 0.18, "e36": -0.24}, "d_pC_per_N": {"d11": 0.8, "d12": 0.7, "d13": 4.2, "d14": -6.3, "d15": -0.7, "d16": -43.0, "d21": -5.6, "d22": -15.5, "d23": 7.9, "d24": 5.4, "d25": 1.9, "d26": 1.9, "d31": 3.2, "d32": 7.9, "d33": -9.9, "d34": -23.7, "d35": 4.1, "d36": -6.8}}, "ground_state": {"method": "r²SCAN+U", "program": "dft", "energy_above_hull_meV_per_atom": 49, "magnetic_order": "ferromagnetic", "kind_of_order_is_decided_in_this_method": false}, "notes_on_the_results": {"notes": ["Elastic constants, with the atoms free and no field: C₁₁ = 169, C₁₂ = 57.2, C₁₃ = 32.5, C₂₂ = 184, C₂₃ = 55.2, C₃₃ = 194, C₄₄ = 46.6, C₅₅ = 49.4 and C₆₆ = 66.3 GPa, among others.", "The longitudinal e is largest in size along (x, y, z) = (−0.72, 0.69, −0.10), at −3.65 C/m². Of that, +0.21 comes from the electrons with the atoms held, and −3.86 from the atoms' shifts.", "A plate's most nearly longitudinal thickness vibration has a coupling k² of up to 20.3%, with the plate's normal along (x, y, z) = (0.63, 0.77, −0.10). Along it, the static permittivity with the cell held is 27.5, and the stiffness against stretching is 186 GPa. A shear thickness vibration's k² is up to 23.5%, with the normal along (x, y, z) = (1.00, 0.07, 0.00). Its motion is along (x, y, z) = (−0.06, 0.99, −0.15), with an e of 2.84 C/m² in size and a stiffness at zero field of 68.4 GPa. The static permittivity along that normal is 43.5.", "In a film that its substrate holds in the plane, the transverse coefficient e₃₁,f, which is the charge on its faces for a stretch in the plane, is up to 2.13 C/m² in size, with the film's normal along (x, y, z) = (0.74, 0.65, −0.16). With that normal, e₃₁,f is +2.13 C/m² for a stretch along (x, y, z) = (−0.06, 0.30, 0.95), against +1.58 for one across that. Of the +2.13, −0.11 comes from the electrons with the atoms held, and +2.24 from the atoms' shifts. The harvesting figure e₃₁,f²/ε is up to 14.1 GPa, with the normal along (x, y, z) = (−0.70, −0.70, 0.17), where e₃₁,f is 2.12 C/m² in size and the film's relative permittivity is 35.9.", "In size, the largest longitudinal d is 25.8 pC/N, along (x, y, z) = (0.66, −0.71, 0.25). The largest voltage coefficient g of a plate with electrodes on its faces, which is d over the free crystal's permittivity, both along its normal, is 64.8 mV m/N, along (x, y, z) = (0.59, 0.81, 0.00). The largest shear coefficient of any cut is 45.1 pC/N in size, with the field along (x, y, z) = (0.95, −0.03, 0.31), and the shear in a plane that contains the field. The hydrostatic coefficient, which is the polarisation that an equal pressure on all sides gives, is 14.5 pC/N in size.", "For comparison, the crystal was relaxed again and calculated wholly in PBEsol, with a U of 2.4 eV on V. Its volume there is 0.5% smaller. Its gap on the k-mesh is then 1.52 eV. That gives a largest longitudinal e of 3.49 C/m² and d of 24.9 pC/N. That relaxation, and any run in PBEsol with phonons or Berry phases, count in this record's times, but not in its values.", "The remaining notes are on the crystal's structure and ground state.", "The magnetic order is undecided, since the lowest states are too close to rank with confidence.", "The gap depends on the order: in r²SCAN+U and on the same k-points, another state, with opposed spins and no net moment, has a gap that is 0.07 eV wider."]}, "run_times": {"this_property": ["r²SCAN+U finite-difference Γ-point phonons with their ground state (17 atoms, 72 k-points, spin-polarised): 36 s on one H100 GPU.", "r²SCAN+U single point with Berry-phase polarisation, 90 runs (17 atoms, spin-polarised): from 36 s (144 k-points) to 11 min (210 k-points) on 4 vCPUs, summing to 3.3 h.", "r²SCAN+U single point with Berry-phase polarisation, 23 runs (17 atoms, 144 k-points, spin-polarised): 19 s to 2.1 min each on 16 vCPUs, summing to 13 min.", "r²SCAN+U single point with Berry-phase polarisation, 3 runs (17 atoms, 144 k-points, spin-polarised): 4 s each on one H100 GPU, summing to 13 s.", "HSE06 single point (17 atoms, 24 k-points, spin-polarised): 3.6 min on 16 vCPUs (Intel Xeon Platinum 8488C).", "HSE06 DFPT permittivity and Born charges with their ground state (17 atoms, 24 k-points, further k-points of its own for the field's response, spin-polarised): 4.3 min on 32 vCPUs (AMD EPYC).", "PBEsol+U single point, 3 runs (17 atoms, spin-polarised): from 11 s (24 k-points, light settings) to 25 s (48 k-points) on 4 vCPUs (Intel Xeon), summing to 51 s.", "PBEsol+U single point, 2 runs (17 atoms, spin-polarised): 14 s (48 k-points) and 29 s (192 k-points) on 16 vCPUs.", "PBEsol+U search for the lowest filling of the orbitals, 2 runs (17 atoms, 12 k-points, spin-polarised, light settings): 17 to 21 s each on 4 vCPUs (Intel Xeon).", "PBEsol+U relaxation (17 atoms, 48 k-points, spin-polarised, 8 steps): 62 s on 4 vCPUs (Intel Xeon Platinum 8488C).", "PBEsol+U single point with band energies (17 atoms, 192 k-points, bands at 135 k-points, spin-polarised): 5 s on one H100 GPU.", "PBEsol+U single point with band energies (17 atoms, 192 k-points, bands at 22 k-points, spin-polarised): 51 s on 4 vCPUs (AMD EPYC 9R45).", "PBEsol+U DFPT Γ-point phonons, permittivity and Born charges with their ground state (17 atoms, 72 k-points, further k-points of its own for the field's response, spin-polarised): 2.5 min on 16 vCPUs (AMD EPYC).", "PBEsol+U single point with Berry-phase polarisation, 2 runs (17 atoms, 210 k-points, spin-polarised): 31 to 49 s each on 16 vCPUs.", "PBEsol+U single point with Berry-phase polarisation, 11 runs (17 atoms, 210 k-points, spin-polarised): 77 s to 3.9 min each on 4 vCPUs, summing to 26 min.", "Together these used 23 vCPU-hours and 54 s of an H100."]}}